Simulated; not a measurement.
{"formula": "DyBiBr6", "space_group": "C2", "property": "relaxed structure and formation energy", "method": {"name": "r²SCAN+rVV10", "program": "Our DFT code, and our DFT code for spin–orbit coupling", "known_error": "On layered crystals in our tests, it missed measured formation enthalpies by 0.08 eV per atom and volumes by 1.9% on average. Its competing phases and elements may have used any of our builds. Put on one zero, their energies agreed within 0.13 meV per atom in nine of ten, but about one magnetic run in fifty ended in another state."}, "notes": ["The values with spin–orbit coupling rest on a further run, with no atom moved. All the others leave it out. In our tests on four compounds of Pb, formation energies lay 0.12 eV per atom below measured enthalpies on average without the coupling, and 0.03 below with it.", "The hull is built from a list of measured and predicted phases of these elements, in the same method. Most of those were relaxed by a learned potential and then loosely by DFT, which in a few left the potential's cell as it was.", "A label such as Br1 counts that element's sites, in the structure's order.", "Through its 6 Br, Dy shares edges with 3 Bi. Through its 6 Br, Bi shares edges with 3 Dy.", "Our list of phases has no other structure of this formula, so none was compared.", "Dy is calculated as trivalent, with its 4f electrons held in the core, so their moment and levels are left out. Its PAW file is pslibrary's, regenerated with an added f projector that was set by agreement with VASP.", "Without spin–orbit coupling, the gap in r²SCAN+rVV10 of a compound of Pb, Bi or Po can be far wider than the real one, as it is in PbTe and Bi₂Te₃.", "With spin–orbit coupling a gap in r²SCAN+rVV10 is usually too narrow, so it needn't be nearer the real one than the gap without."], "values": {"formation_energy_eV_per_atom": -1.47, "energy_above_hull_meV_per_atom": 1, "band_gap_eV": 3.91, "gap_is_direct": false, "least_direct_gap_eV": 3.95, "density_g_per_cm3": 5.08, "volume_Å3_per_atom": 34.74, "magnetic_order_without_4f_moments": "none", "formation_energy_with_spin_orbit_eV_per_atom": -1.421, "band_gap_with_spin_orbit_eV": 2.76, "least_direct_gap_with_spin_orbit_eV": 2.83, "dimensions_of_bonding": 2, "is_polar": true, "nearest_neighbours_Å": {"Dy–Br": 2.79, "Bi–Br": 2.86}, "neighbours": {"Dy": "6 Br (4 at 2.79 and 2 at 2.80 Å) [DyBr₆ octahedron]", "Bi": "6 Br (2 at 2.86 and 4 at 2.87 Å) [BiBr₆ octahedron, angles 86 to 92°]", "Br1": "1 Dy at 2.79 Å and 1 Bi at 2.86 Å", "Br2": "1 Dy at 2.80 Å and 1 Bi at 2.87 Å", "Br3": "1 Dy at 2.79 Å and 1 Bi at 2.87 Å"}, "lowest_mixture_of_other_formulas": [{"formula": "BiBr3", "space_group": "C2/m", "share_of_atoms": 0.5, "formation_energy_eV_per_atom": -0.814, "structure_is_from": "the Materials Project"}, {"formula": "DyBr3", "space_group": "Cmcm", "share_of_atoms": 0.5, "formation_energy_eV_per_atom": -2.128, "structure_is_by_analogy": true}], "energy_above_that_mixture_meV_per_atom": 1}, "structure": {"cell": {"a": 7.112, "b": 12.305, "c": 6.774, "beta": 110.33}, "sites": [["Dy", "2a", 0, 0, 0], ["Bi", "2a", 0, 0.6673, 0], ["Br", "4c", 0.2403, 0.0029, 0.7498], ["Br", "4c", 0.2372, 0.8377, 0.2567], ["Br", "4c", 0.2511, 0.6598, 0.7482]], "relaxed_in": "r²SCAN+rVV10", "before_relaxation": {"source": "a calculated one from the Open Quantum Materials Database", "space_group": "C2", "cell": {"a": 7.219, "b": 12.525, "c": 7.071, "beta": 110.6}, "sites": [["Dy", "2a", 0, 0, 0], ["Bi", "2a", 0, 0.6673, 0], ["Br", "4c", 0.2335, 0.0079, 0.7545], ["Br", "4c", 0.2349, 0.838, 0.2448], ["Br", "4c", 0.2462, 0.6551, 0.7542]]}}, "notes_on_the_results": {"notes": ["DFT reaches this structure both by itself and after a learned potential has taken the relaxation's first steps. No distortion of lower symmetry was looked for, except any that an order of spins or orbitals brings, so the crystal may be unstable against one.", "The strongest bonds, judged by their lengths, form layers, and the shortest contact between those is Br–Br at 3.89 Å.", "The formation energy is relative to hcp Dy (with weak ferromagnetic 5d moments in r²SCAN+rVV10; another order or stacking of that metal may lie slightly lower), rhombohedral Bi and solid Br₂.", "Formation energies here have false steps from one lanthanide to the next. The energy above the hull mostly cancels these steps. These calculations overstate the lanthanides' contraction. In our r²SCAN tests against measured cells, insulators' volumes were typically 2% too large with Pr or Nd and 1 to 2% too small with Dy to Tm, against 0.5% too large with Y, La or Lu.", "No moments survive from a start with parallel spins.", "The band gap is indirect, from a point near k = (0.2, 0.19, 0.22) to the zone-boundary point k = (0.5, 0.5, −0.5). The least direct gap lies at a point near k = (0.21, 0, 0.24). Here k is in the reciprocal axes of the conventional cell.", "The earlier builds can't add it with PAW files that hold 4f electrons in the core. The two runs' gaps are 2.76 eV with the coupling and 3.91 eV without it, and the gap that is given adds that change to the ground state's own."]}, "run_times": {"relaxation_and_ground_state": ["The learned potential PET-OMat, first guess at the structure, which DFT may not use (8 atoms): 6 s on 4 vCPUs (AMD EPYC).", "Our DFT code, r²SCAN+rVV10 single point, 2 runs (8 atoms, spin-polarised): 10 s (36 k-points) and 17 s (30 k-points) on 4 vCPUs (Intel Xeon 6975P-C).", "Our DFT code, r²SCAN+rVV10 relaxation (8 atoms, 30 k-points, 9 steps): 5 s on one H100 GPU.", "Our DFT code, r²SCAN+rVV10 relaxation, 3 runs (8 atoms): from 9 s (36 k-points, 2 steps) to 24 s (3×3×3 k-mesh, 5 steps) on 4 vCPUs (Intel Xeon), summing to 47 s.", "Our DFT code, r²SCAN+rVV10 relaxation (8 atoms, 135 k-points, 2 steps): 6 s on 16 vCPUs (AMD EPYC).", "Our DFT code, r²SCAN+rVV10 single point with band energies, 3 runs (8 atoms, 36 k-points): from 11 s (bands at 39 k-points) to 20 s (bands at 66 k-points) on 4 vCPUs (Intel Xeon), summing to 44 s.", "Our DFT code, r²SCAN+rVV10 single point with band energies (8 atoms, 3×3×3 k-mesh, bands at 13 k-points): 20 s on 4 vCPUs (Intel Xeon).", "Our DFT code, r²SCAN+rVV10+SOC single point with band energies (8 atoms, 3×3×3 k-mesh, bands at 13 k-points, with a search for the band edges over many further k-points): 2.3 min on 4 vCPUs (Intel Xeon).", "Together these used 20 vCPU-minutes and 5 s of an H100."]}}